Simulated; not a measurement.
{"series": "Core levels after a step on bare TiN(100): WL₆ dissociates at its bond to L", "what_changes": "the ligand L", "about": "These values are gathered from the members' own records, and the series may have further members that aren't given here. A pair of members is compared in the methods that have both. The methods disagree on it if two put it in opposite orders, each by more than any stated margin, and it's otherwise too close to tell if one is within that margin. Signs are counted likewise. A percentage is null where the mean size is within the margin. Agreement between methods doesn't show that they're right.", "quantities": [{"quantity": "W 4f7/2 binding energy from the Fermi level, in eV", "methods_and_checks": ["Plane-wave PAW DFT in VASP 6.6.1, as the difference of total energies with and without a core hole, corrected on a surface for the hole's periodic images. Each functional takes the same structure, which r²SCAN+rVV10 in our DFT code relaxed, mostly from a learned potential's proposal. Each element's binding energies are tied to one measured line, so the functionals' agreement on their size shows little, and it's their changes between members that test them. The runs have a frozen core, and on our test molecules r²SCAN's 2p shifts of Al, Si, P and S were on average 6 to 7% larger than all-electron PySCF's, by up to 0.6 eV, and some metals' were off by as large a share or more. A small shift whose initial- and final-state parts nearly cancel can be off by a larger one. A member with unlike atoms of an element gives the sort that its note names. Unless the quantity names an element, that atom can be of another element from one member to the next, as the one that binds comes first. Outside metals each face has its own zero, its vacuum level, so a change of binding energy between faces includes that of their potentials, and spectra wouldn't show it as it stands. Members can differ in their site and coverage, and their own records have the known errors."], "members": [{"member": "CO", "note": "4f7/2 of W in C5O5W, bonded to 5 C, and to Ti of the surface; its own record has a doubt; its sort is unchecked against measurements", "r²SCAN": 31.32, "RPBE": 31.23, "PBEsol": 31.15}, {"member": "F", "note": "4f7/2 of W in F5W, bonded to 5 F, and to N of the surface; its own record has a doubt; its sort is unchecked against measurements", "r²SCAN": 32.85, "RPBE": 32.87, "PBEsol": 32.86}], "agreement": {"margin": 0.1, "all methods": {"on_each_member's_sign": {"agree": 2, "disagree": 0}, "on_each_pair's_order": {"agree": 1, "disagree": 0}}, "RPBE against r²SCAN": {"on_each_member's_sign": {"agree": 2, "disagree": 0}, "on_each_pair's_order": {"agree": 1, "disagree": 0}, "mean_difference": -0.035, "mean_absolute_difference_as_percent_of_the_mean_size": 0.2, "mean_absolute_difference_in_changes_between_members_as_percent_of_their_mean_size": 7.2}, "PBEsol against r²SCAN": {"on_each_member's_sign": {"agree": 2, "disagree": 0}, "on_each_pair's_order": {"agree": 1, "disagree": 0}, "mean_difference": -0.08, "mean_absolute_difference_as_percent_of_the_mean_size": 0.3, "mean_absolute_difference_in_changes_between_members_as_percent_of_their_mean_size": 11.8}}}]}